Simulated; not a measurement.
{"formula": "Tb7MnBr12", "space_group": "R-3", "property": "band gap and magnetic moments under pressure", "method": {"name": "r²SCAN+rVV10, from cells of slightly less and more volume with the shape and atoms relaxed, at 0 K", "program": "our DFT code", "known_error": "In our tests of r²SCAN on nine mostly stiff crystals without moments, the gap's dE/d ln V was on average 1.0 eV from the measured one and its dE/dP 7 meV per GPa, though a soft crystal's error per GPa can be many times that, and those tests say nothing of a magnet's slopes; none of those tests used our PAW files with 4f in the core."}, "notes": ["With 4f held in the core, the band edges are those of the other electrons, and the real crystal may have a 4f level between them.", "The remaining notes are on the crystal's structure and ground state.", "Tb is calculated as trivalent, with its 4f electrons held in the core, so their moment and levels are left out. Its PAW file is pslibrary's, regenerated with an added f projector that was set by agreement with VASP.", "Without a U, the gap in r²SCAN+rVV10 of a compound with moments on an open d shell can be several times too narrow.", "r²SCAN+rVV10 can choose the wrong magnetic order, or give one to a crystal that really has none."], "caution": "Some of these results are doubtful; see the notes after them.", "values": {"gap_slope_with_pressure_meV_per_GPa": -116, "gap_slope_with_log_volume_eV": 2.52, "least_direct_gap_slope_with_log_volume_eV": 2.25, "log_moment_slope_with_log_volume": 0.27, "hydrostatic_bulk_modulus_GPa": 21.7}, "structure": {"cell": {"a": 14.52, "c": 10.101}, "sites": [["Tb", "3a", 0, 0, 0], ["Tb", "18f", 0.0453, 0.1675, 0.3518], ["Mn", "3b", 0, 0, 0.5], ["Br", "18f", 0.0174, 0.5872, 0.1605], ["Br", "18f", 0.0493, 0.179, 0.8427]], "relaxed_in": "r²SCAN+rVV10", "starting_structure": "a calculated one from the Materials Project"}, "ground_state": {"method": "r²SCAN+rVV10", "program": "our DFT code", "energy_above_hull_meV_per_atom": 23, "band_gap_eV": 0.38, "magnetic_order_without_4f_moments": "antiferromagnetic"}, "notes_on_the_results": {"notes": ["With 1% less and more volume (steps of 0.01 in ln V), and the shape and atoms relaxed, in the same magnetic order, the pressure changes by +0.22 and −0.21 GPa, which is a bulk modulus of 21.7 GPa. Each 1% of volume changes a by 0.25% and c by 0.51%.", "The r²SCAN+rVV10 gap changes by −25 meV when squeezed and by +26 meV when stretched, so dE/d ln V is 2.52 eV and dE/dP is −116.4 meV per GPa.", "The least direct gap changes by −21 meV when squeezed and by +24 meV when stretched, so its dE/d ln V is 2.25 eV and its dE/dP is −103.8 meV per GPa.", "The integral of the spin density's size, which is 0.22 μB per atom, changes by −0.28% when squeezed and by +0.26% when stretched, so d ln m/d ln V is 0.27.", "Its elastic constants didn't settle whether the structure is mechanically stable, and these results are for it with its symmetry kept."]}, "run_times": {"this_property": ["Our DFT code, r²SCAN+rVV10 relaxation in a fixed cell, 7 runs (40 atoms, 32 k-points, spin-polarised): from 66 s (1 step) to 3.2 min (5 steps) on 16 vCPUs (AMD EPYC), summing to 14 min.", "Our DFT code, r²SCAN+rVV10 single point with band energies, 3 runs (40 atoms, 32 k-points, bands at 27 k-points, spin-polarised): 79 to 91 s each on 16 vCPUs (AMD EPYC), summing to 4.2 min.", "Together these used 4.8 vCPU-hours."]}}